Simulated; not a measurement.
{"formula": "InCrSe3", "space_group": "Pnma", "property": "refractive index and optical absorption", "method": {"name": "r²SCAN+rVV10 by independent particles, moved to HSE06's gap, without excitons, local fields, phonons or spin–orbit coupling", "program": "dft", "known_error": "We have no test on magnets, and in our tests on 54 other crystals with direct gaps over 1.2 eV, it missed the refractive index measured below the gap by 3% on average."}, "notes": ["In a magnet one shift for all transitions is crude, and those within an ion's own shell, which colour many such crystals, are missing.", "Spin–orbit coupling, which is left out, may change the gap and this spectrum.", "HSE06 can open a false gap in a magnetic chalcogenide, pnictide or intermetallic compound of V, Cr, Fe, Co or Ni that is really a metal, or make a real gap far too wide: in one of our tests three times the measured one.", "The onsets share the error of HSE06's gap. In our tests on 44 magnetic insulators of 3d metals, HSE06 missed the measured gap, mostly an edge of absorption, by 0.7 eV on average, and was usually too wide.", "The remaining notes are on the crystal's structure and ground state.", "Without a U, the gap in r²SCAN+rVV10 of a compound with moments on an open d shell can be several times too narrow.", "r²SCAN+rVV10 can choose the wrong magnetic order, or give one to a crystal that really has none."], "caution": "Some of these results are doubtful; see the notes after them.", "values": {"refractive_index_at_long_wavelengths": 2.79, "electronic_permittivity": 7.8, "refractive_index_at_589_nm": 3.45, "refractive_index_at_589_nm_by_polarisation": {"along a": 3.39, "along b": 3.65, "along c": 3.32}, "birefringence_at_long_wavelengths": 0.095, "birefringence_at_589_nm": 0.331, "abbe_number": null, "onset_of_direct_absorption_at_1_per_μm_eV": 2.06, "onset_above_band_gap_eV": 0.28, "onset_of_direct_absorption_at_10_per_μm_eV": 2.41, "direct_absorption_at_589_nm_per_μm": 2.0, "efficiency_of_an_ideal_solar_cell_0.5_μm_thick_by_direct_absorption_percent": 18.7}, "structure": {"cell": {"a": 10.581, "b": 3.862, "c": 12.696}, "sites": [["In", "4c", 0.2238, 0.25, 0.1985], ["Cr", "4c", 0.4099, 0.25, 0.8911], ["Se", "4c", 0.2514, 0.25, 0.4004], ["Se", "4c", 0.4359, 0.25, 0.6861], ["Se", "4c", 0.4304, 0.25, 0.0911]], "relaxed_in": "r²SCAN+rVV10", "starting_structure": "a calculated one from the Alexandria database"}, "ground_state": {"method": "r²SCAN+rVV10", "program": "dft", "energy_above_hull_meV_per_atom": 31, "magnetic_order": "antiferromagnetic"}, "notes_on_the_results": {"notes": ["Every transition is moved up by 0.48 eV, which makes the least direct gap 1.94 eV, as in HSE06. The band gap in HSE06 is 1.78 eV, and without phonons nothing is absorbed between the two.", "The transition across r²SCAN+rVV10's least direct gap, at Γ, is forbidden or nearly so: its Kane energy 2|p|²/m is under 0.01 eV. The first transition at that point whose mean Kane energy is 1 eV or more lies 0.77 eV higher.", "Some polarisation reaches 1 per μm at 2.03 eV, and at 2.11 eV all of them do, a spread of 0.08 eV. By axis, it is first reached at 2.03 eV along a, 2.06 eV along b and 2.11 eV along c.", "Up to 9 eV, the mean ε₂, smoothed by 0.1 eV, has peaks of 8.1 at 3.7 eV and 9.3 at 4.4 eV.", "Light of 589 nm lies above the direct gap, so the index there is the real part of a complex one, which we haven't tested and which can change fast with the wavelength. The mean index rises by 0.4633 from 656 to 486 nm, for an Abbe number of 5.3, which doesn't count, since the crystal absorbs at or near those wavelengths.", "Sunlight (AM1.5G) offers 20.2 mA/cm² above the band gap of 1.78 eV, of which a film 500 nm thick on a mirror, with no reflection at its front, absorbs 13.8 by direct transitions. With only the radiative loss of a perfect absorber with that gap, a film's efficiency would be 18.7%."]}, "run_times": {"this_property": ["HSE06 single point with band energies (20 atoms, 12 k-points, bands at 7 k-points, spin-polarised): 1.7 min on 16 vCPUs (AMD EPYC).", "PBEsol+U single point (20 atoms, 6 k-points, spin-polarised): 15 s on 4 vCPUs (AMD EPYC).", "HSE06 single point (20 atoms, 12 k-points, spin-polarised): 44 s on 16 vCPUs (AMD EPYC).", "r²SCAN+rVV10 single point with independent-particle optics (20 atoms, 84 k-points, 42-point k-mesh for the optics, 264 bands, k·p interpolation between the k-points, spin-polarised): 84 s on 16 vCPUs (AMD EPYC).", "r²SCAN+rVV10 single point with independent-particle optics (20 atoms, 84 k-points, 1 k-point for the optics, 51 empty bands, spin-polarised): 79 s on 16 vCPUs (AMD EPYC).", "Together these used 83 vCPU-minutes."]}}